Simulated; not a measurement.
{"formula": "RbH5P2O8", "space_group": "C2/c", "property": "phonon spectrum", "method": {"name": "harmonic phonons by finite displacements in r²SCAN", "program": "Our DFT code for the forces and phonopy 4.13 for the interpolation, with our own scripts for the force constants and sums", "known_error": "In our tests of r²SCAN, 11 of 136 crystals with a measured structure had an imaginary mode, and in 7 crystals whose lowest mode was at 20i to 73i cm⁻¹, VASP's lay within 9 cm⁻¹ of it."}, "notes": ["The force constants are from frozen waves at 6 distinct wavevectors, on a superlattice that is at least 12 Å across.", "The LO–TO splitting is from Born charges and ε∞ found by perturbation theory in our DFT code with r²SCAN.", "The zone's boundary is listed only where a wave doubles the cell.", "The dispersion's lines are in the reciprocal axes of the conventional cell, and run from Γ up to the wave that doubles the primitive cell. A point with * is interpolated, which is least sure for the lowest branches, and can make a real mode imaginary. At ζ = 0 the longitudinal modes have their shift for that direction. Only the lowest and the highest modes are listed, and … stands for the rest.", "A negative frequency is an imaginary one.", "Wavevectors q are in the reciprocal axes of the conventional cell.", "The remaining notes are on the crystal's structure and ground state.", "The gap in r²SCAN is typically 20 to 30% too narrow, by our tests."], "caution": "Some of these results are doubtful; see the notes after them.", "structure": {"cell": {"a": 10.263, "b": 7.778, "c": 9.578, "beta": 102.03}, "sites": [["Rb", "4a", 0, 0, 0], ["H", "4e", 0, 0.304, 0.25], ["H", "8f", 0.1574, 0.4599, 0.4804], ["H", "8f", 0.181, 0.2619, 0.8209], ["P", "8f", 0.1822, 0.4469, 0.1981], ["O", "8f", 0.0819, 0.2994, 0.1777], ["O", "8f", 0.1497, 0.4153, 0.5766], ["O", "8f", 0.179, 0.1311, 0.8136], ["O", "8f", 0.1897, 0.4573, 0.8368]], "relaxed_in": "r²SCAN", "starting_structure": "a calculated one from the Materials Project"}, "values": {"has_imaginary_modes": true, "most_imaginary_frequency_cm-1": -415, "most_imaginary_at": "Γ", "highest_frequency_cm-1": 3105, "optical_frequencies_at_gamma_cm-1": [-415, -400, 34, 36, 50, 58, 69, 75, 78, 79, 83, 88, 89, 92, 94, 113, 129, 130, 134, 150, 154, 178, 193, 226, 263, 274, 287, 309, 311, 332, 334, 384, 386, 387, 417, 428, 457, 483, 488, 490, 496, 524, 524, 529, 539, 646, 648, 656, 660, 813, 816, 842, 844, 888, 891, 905, 912, 934, 962, 962, 974, 975, 991, 1002, 1007, 1046, 1085, 1086, 1117, 1135, 1142, 1192, 1211, 1228, 1248, 1265, 1267, 1274, 1293, 1297, 1316, 1348, 1360, 1373, 1375, 2653, 2664, 2692, 2752, 2981, 2984, 3071, 3102], "frequencies_at_zone_boundary_cm-1": {"q = (0, 0, 1/2)": [-378, -378, 33, 33, 36, 36, 44, 44, 65, 65, 69, 69, 82, 82, 94, 94, 107, 107, 111, 111, 141, 141, 168, 168, 211, 211, 224, 224, 250, 250, 309, 309, 332, 332, 386, 386, 409, 409, 451, 451, 487, 487, 504, 504, 520, 520, 537, 537, 649, 649, 659, 659, 814, 814, 844, 844, 890, 890, 908, 908, 943, 943, 970, 970, 991, 991, 1008, 1008, 1068, 1068, 1120, 1120, 1138, 1138, 1220, 1220, 1241, 1241, 1267, 1267, 1290, 1290, 1302, 1302, 1364, 1364, 1374, 1374, 2656, 2656, 2721, 2721, 3031, 3031, 3099, 3099], "q = (1/2, 1/2, 0)": [-321, -174, 26, 36, 49, 52, 52, 57, 60, 66, 72, 72, 81, 87, 91, 100, 102, 110, 119, 129, 130, 138, 166, 166, 174, 189, 214, 221, 266, 301, 323, 324, 328, 333, 373, 382, 410, 427, 443, 466, 487, 490, 493, 499, 518, 524, 544, 548, 648, 656, 658, 677, 815, 833, 838, 846, 892, 899, 901, 905, 945, 948, 969, 970, 992, 997, 1000, 1011, 1070, 1070, 1102, 1118, 1148, 1150, 1197, 1211, 1232, 1236, 1266, 1270, 1281, 1286, 1295, 1323, 1351, 1357, 1379, 1380, 2674, 2678, 2751, 2765, 2982, 2983, 3077, 3089], "q = (1/2, 1/2, 1/2)": [-308, -199, 31, 32, 47, 58, 60, 64, 66, 72, 78, 81, 84, 89, 93, 98, 102, 110, 122, 129, 143, 150, 153, 171, 178, 189, 205, 238, 248, 254, 319, 324, 329, 331, 365, 377, 418, 430, 448, 467, 486, 492, 494, 504, 517, 526, 537, 551, 655, 657, 659, 668, 815, 826, 845, 846, 895, 896, 902, 904, 946, 950, 964, 967, 989, 1001, 1004, 1007, 1084, 1096, 1099, 1101, 1147, 1150, 1202, 1215, 1226, 1230, 1266, 1276, 1277, 1290, 1302, 1310, 1354, 1359, 1375, 1389, 2677, 2689, 2717, 2741, 3032, 3042, 3050, 3059], "q = (1, 0, 0)": [-194, -36, 34, 37, 46, 47, 57, 62, 64, 64, 67, 70, 75, 88, 96, 100, 106, 107, 112, 120, 125, 146, 151, 195, 198, 236, 250, 260, 316, 318, 327, 328, 333, 341, 385, 385, 412, 430, 470, 483, 485, 487, 491, 494, 514, 538, 548, 562, 641, 655, 658, 698, 818, 836, 848, 851, 896, 897, 902, 916, 940, 956, 963, 964, 980, 998, 1012, 1024, 1050, 1082, 1101, 1140, 1144, 1154, 1184, 1198, 1223, 1242, 1269, 1280, 1286, 1287, 1302, 1307, 1345, 1366, 1373, 1375, 2646, 2662, 2700, 2791, 2982, 2985, 3080, 3080], "q = (1, 0, 1/2)": [-75, -75, 38, 38, 45, 45, 60, 60, 63, 63, 78, 78, 93, 93, 97, 97, 118, 118, 121, 121, 131, 131, 183, 183, 209, 209, 241, 241, 305, 305, 324, 324, 334, 334, 358, 358, 437, 437, 466, 466, 487, 487, 493, 493, 525, 525, 556, 556, 656, 656, 668, 668, 822, 822, 853, 853, 899, 899, 905, 905, 947, 947, 963, 963, 992, 992, 1015, 1015, 1072, 1072, 1124, 1124, 1147, 1147, 1193, 1193, 1234, 1234, 1274, 1274, 1287, 1287, 1304, 1304, 1358, 1358, 1374, 1374, 2651, 2651, 2739, 2739, 3037, 3037, 3045, 3045]}, "dispersion_cm-1": {"(ζ, 0, 0)": {"ζ = 0": [-400, 0, 0, 0, 17, 34, 50, 56, 58, 69, 75, 78, 79, 83, 88, 92, 94, "…", 2754, 2981, 2984, 3071, 3102], "ζ = 1/2*": [-294, -25, 21, 32, 37, 43, 54, 57, 58, 66, 66, 73, 86, 86, 91, "…", 2774, 2981, 2985, 3073, 3093], "ζ = 1": [-194, -36, 33, 37, 46, 47, 57, 62, 64, 64, 67, 70, 75, 88, 96, "…", 2791, 2982, 2985, 3080, 3080]}, "(0, ζ, 0)": {"ζ = 0": [-415, -400, 0, 0, 0, 36, 40, 50, 58, 69, 75, 78, 79, 83, 89, 92, 92, "…", 2822, 2981, 2984, 3071, 3102], "ζ = 1/12*": [-415, -393, 3, 9, 14, 36, 39, 54, 58, 68, 74, 76, 78, 87, 88, "…", 2821, 2981, 2984, 3071, 3102], "ζ = 1/2*": [-341, -192, 29, 35, 42, 53, 56, 60, 61, 70, 72, 73, 79, 85, 89, "…", 2807, 2983, 2983, 3075, 3091], "ζ = 1": [-194, -36, 33, 37, 46, 47, 57, 62, 64, 64, 67, 70, 75, 88, 96, "…", 2791, 2982, 2985, 3080, 3080]}, "(0, 0, ζ)": {"ζ = 0": [-400, -352, 0, 0, 0, 34, 44, 50, 58, 69, 78, 78, 79, 83, 88, 90, 92, "…", 2754, 2981, 3071, 3092, 3102], "ζ = 1/4*": [-394, -360, 19, 19, 35, 39, 43, 52, 54, 66, 73, 75, 80, 82, 90, "…", 2743, 2997, 3059, 3094, 3102], "ζ = 1/2": [-378, -378, 33, 33, 36, 36, 44, 44, 65, 65, 69, 69, 82, 82, 94, 94, 107, 107, 111, 111, 141, 141, 168, 168, 211, 211, 224, 224, 250, 250, "…", 1374, 1374, 2656, 2656, 2721, 2721, 3031, 3031, 3099, 3099]}}, "density_of_states": {"bin_width_cm-1": 200, "percent_of_modes": [24, 11, 12, 4, 15, 9, 14, 0, 0, 0, 0, 0, 0, 4, 1, 3], "percent_imaginary": 2.1}, "mean_frequency_cm-1": null, "zero_point_energy_meV_per_atom": null, "vibrational_entropy_J_per_K_mol_atoms": null, "isochoric_heat_capacity_J_per_K_mol_atoms": null}, "ground_state": {"method": "r²SCAN", "program": "our DFT code", "energy_above_hull_meV_per_atom": 0, "magnetic_order": "none"}, "notes_on_the_results": {"notes": ["There are imaginary modes at 6 of the 6 wavevectors that were calculated. The lowest calculated mode is 415i cm⁻¹ at Γ. It has 55% of its kinetic energy on H, 25% on O and 19% on P. H moves furthest. So the crystal would distort at 0 K, unless zero-point motion prevents it. Heat can make such a structure stable, which harmonic phonons can't show.", "The optical frequencies at Γ are without the shift of the longitudinal modes, which takes none above the highest.", "The sums over the modes don't count as values, since they need every mode to be real. With every imaginary mode, which is 2.1% of all, taken as a real one of the same size, the sums over the zone give a mean frequency of 801 cm⁻¹, a zero-point energy of 148.9 meV per atom, and at 298 K an entropy of 15.9 and a heat capacity of 12.7 J/(K·mol of atoms). The lowest gap in the spectrum runs from 562 to 637 cm⁻¹."]}, "run_times": {"this_property": ["Our DFT code, r²SCAN single point (32 atoms, 32 k-points): 13 s on 4 vCPUs (AMD EPYC).", "Our DFT code, r²SCAN single point, 228 runs: from 5 s (32 atoms, 32 k-points) to 25 s (64 atoms, 16 k-points) on 16 vCPUs (AMD EPYC), summing to 61 min.", "Our DFT code, r²SCAN DFPT permittivity and Born charges with their ground state (32 atoms, 30 k-points, further k-points of its own for the field's response): 21 s on 16 vCPUs (AMD EPYC).", "phonopy, phonon spectrum and thermal properties from given force constants (32 atoms): 14 s on 4 vCPUs (AMD EPYC).", "phonopy, phonon density of states from given force constants (32 atoms): 6 s on 4 vCPUs (AMD EPYC).", "phonopy, phonon dispersion from given force constants (32 atoms): 3 s on 4 vCPUs (AMD EPYC).", "Together these used 16 vCPU-hours."]}}